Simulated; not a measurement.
{"formula": "Ge7Si25", "space_group": "P1", "property": "Seebeck coefficient against doping and temperature", "of": {"carriers": "electrons"}, "method": {"name": "Boltzmann equation at a constant relaxation time, on r²SCAN's bands with spin–orbit coupling", "program": "The DFT code and BoltzTraP2 26.3.1", "known_error": "In our tests on 18 doped crystals with gaps under 1 eV in r²SCAN, it missed 76 measured coefficients by 24 μV/K in the median, and nine in ten by under 100. Our checks add no k-points between the lines that a note describes, so a value can occasionally be off by several times what they show, above all where many bands cross near an edge, as in a supercell."}, "notes": ["Each mass is that of one parabolic band with as many electrons and the same conductivity or Seebeck coefficient. Those are of the electrons alone, and count the undoped crystal's own among them.", "The values without an axis are for grains of all orientations side by side. In so low a symmetry the axes are the conductivity's principal ones, which are found anew at each doping and temperature.", "While one sign of carrier conducts, the coefficient depends on how the relaxation time changes with energy, and not on its length. The second set of values has scattering in proportion to the density of states, which in doped crystals missed measurements by more, nearly always falling short, and sometimes had the wrong sign.", "The highest power factor is sought among the dopings of 10¹⁷ to 10²¹ per cm³ that give the coefficient the carriers' own sign, and leave the Fermi level within 0.5 eV of the gap.", "Doping only moves the Fermi level in the static crystal's bands, which is crude at 10²¹ per cm³. Phonon drag and polarons are left out, and whether the crystal can be so doped or so heated isn't calculated."], "caution": "Some of these results are doubtful; see the notes after them.", "structure": {"cell": {"a": 7.762, "b": 8.677, "c": 11.642, "alpha": 107.35, "beta": 90.01, "gamma": 116.57}, "sites": [["Ge", "1a", 0, 0, 0], ["Ge", "1a", 0.0375, 0.5658, 0.1286], ["Ge", "1a", 0.309, 0.1231, 0.747], ["Ge", "1a", 0.4374, 0.3738, 0.2505], ["Ge", "1a", 0.5945, 0.1821, 0.875], ["Ge", "1a", 0.6874, 0.8759, 0.2529], ["Ge", "1a", 0.7506, 0.5036, 0], ["Si", "1a", 0.0639, 0.6243, 0.7502], ["Si", "1a", 0.0932, 0.19, 0.8745], ["Si", "1a", 0.1254, 0.2509, 0.5012], ["Si", "1a", 0.1536, 0.8068, 0.6235], ["Si", "1a", 0.1919, 0.8805, 0.2548], ["Si", "1a", 0.2166, 0.4372, 0.377], ["Si", "1a", 0.2522, 0.4998, 0.9981], ["Si", "1a", 0.2821, 0.0585, 0.1259], ["Si", "1a", 0.3451, 0.687, 0.8748], ["Si", "1a", 0.3745, 0.7493, 0.5008], ["Si", "1a", 0.4083, 0.3161, 0.6234], ["Si", "1a", 0.4684, 0.9411, 0.38], ["Si", "1a", 0.499, 0.9956, 0.0025], ["Si", "1a", 0.5281, 0.5622, 0.1241], ["Si", "1a", 0.5626, 0.6259, 0.7488], ["Si", "1a", 0.6278, 0.2527, 0.5021], ["Si", "1a", 0.657, 0.8115, 0.6237], ["Si", "1a", 0.7219, 0.4376, 0.3766], ["Si", "1a", 0.7805, 0.0645, 0.1269], ["Si", "1a", 0.815, 0.1227, 0.7478], ["Si", "1a", 0.8432, 0.6866, 0.8707], ["Si", "1a", 0.8755, 0.748, 0.5001], ["Si", "1a", 0.9077, 0.3129, 0.6261], ["Si", "1a", 0.9374, 0.3735, 0.2525], ["Si", "1a", 0.9726, 0.9389, 0.3784]], "relaxed_in": "r²SCAN", "starting_structure": "a calculated one from the Open Quantum Materials Database"}, "values": {"net_doping_per_cm3": [1e+18, 1e+19, 1e+20, 1e+21], "seebeck_coefficient_microvolt_per_K": {"300 K": [-498, -304, -133, -38], "600 K": [-592, -402, -214, -74], "900 K": [-183, -436, -267, -106]}, "seebeck_coefficient_with_scattering_by_density_of_states_microvolt_per_K": {"300 K": [-422, -233, -85, -19], "600 K": [-521, -334, -154, -40], "900 K": [-80, -364, -204, -63]}, "seebeck_coefficient_by_axis_microvolt_per_K": {"best conducting": {"300 K": [-487, -294, -129, -40], "600 K": [-589, -399, -214, -78], "900 K": [-196, -439, -270, -110]}, "second": {"300 K": [-489, -296, -129, -31], "600 K": [-586, -396, -210, null], "900 K": [-178, -428, -259, -112]}, "third": {"300 K": [-528, -329, -141, -43], "600 K": [-602, -412, -219, null], "900 K": [-175, -442, -273, -95]}}, "conductivity_over_relaxation_time_1e18_per_ohm_m_s": {"300 K": [0.096, 0.95, 8.9, 68], "600 K": [0.086, 0.85, 8.2, 66], "900 K": [0.23, 0.8, 7.5, 63]}, "conductivity_over_relaxation_time_by_axis_1e18_per_ohm_m_s": {"best conducting": {"300 K": [0.11, 1.1, 9.5, 73], "600 K": [0.091, 0.9, 8.6, 71], "900 K": [0.24, 0.85, 8.0, 69]}, "second": {"300 K": [0.11, 1.0, 9.2, 68], "600 K": [0.09, 0.89, 8.4, 64], "900 K": [0.23, 0.81, 7.5, 62]}, "third": {"300 K": [0.073, 0.75, 8.1, 63], "600 K": [0.076, 0.76, 7.5, 63], "900 K": [0.22, 0.74, 7.0, 59]}}, "undoped_seebeck_coefficient_microvolt_per_K": {"300 K": null, "600 K": -33, "900 K": -2}, "undoped_seebeck_coefficient_with_scattering_by_density_of_states_microvolt_per_K": {"300 K": null, "600 K": null, "900 K": 83}, "undoped_seebeck_coefficient_by_axis_microvolt_per_K": {"best conducting": {"300 K": -206, "600 K": null, "900 K": -16}, "second": {"300 K": null, "600 K": -44, "900 K": 2}, "third": {"300 K": null, "600 K": null, "900 K": 8}}, "undoped_conductivity_over_relaxation_time_1e18_per_ohm_m_s": {"300 K": 3.6e-06, "600 K": 0.011, "900 K": 0.22}, "undoped_conductivity_over_relaxation_time_by_axis_1e18_per_ohm_m_s": {"best conducting": {"300 K": 3.9e-06, "600 K": 0.012, "900 K": 0.22}, "second": {"300 K": 3.9e-06, "600 K": 0.012, "900 K": 0.22}, "third": {"300 K": 3.1e-06, "600 K": 0.01, "900 K": 0.2}}, "undoped_carriers_of_each_sign_per_cm3": {"300 K": 21000000000000.0, "600 K": 6.8e+16, "900 K": 1.4e+18}, "fermi_level_above_the_conduction_band_bottom_eV": {"300 K": [-0.08, -0.01, 0.07, 0.28], "600 K": [-0.22, -0.1, 0.03, 0.27], "900 K": [-0.34, -0.21, -0.02, 0.25]}, "conductivity_mass_in_electron_masses": {"300 K": [0.29, 0.3, 0.32, 0.41], "600 K": [0.33, 0.33, 0.34, 0.43], "900 K": [0.37, 0.37, 0.38, 0.44]}, "seebeck_mass_in_electron_masses": {"300 K": [1.0, 1.1, 1.1, 1.3], "600 K": [1.1, 1.1, 1.2, 1.3], "900 K": [1.2, 1.2, 1.2, 1.3]}, "highest_power_factor_over_relaxation_time_1e10_W_per_m_K2_s": {"300 K": 16, "600 K": 44, "900 K": 76}, "doping_at_that_power_factor_per_cm3": {"300 K": 1e+20, "600 K": 3e+20, "900 K": 5e+20}, "seebeck_coefficient_at_that_power_factor_microvolt_per_K": {"300 K": -135, "600 K": -132, "900 K": -143}, "gap_of_these_bands_eV": 0.7}, "ground_state": {"method": "r²SCAN", "program": "dft", "energy_above_hull_meV_per_atom": 6, "magnetic_order": "none"}, "notes_on_the_results": {"notes": ["The undoped crystal's own electrons and holes change the coefficient by 10 μV/K or more up to 10¹⁹ per cm³ at 900 K, and the second set's often at heavier doping and lower temperature too. Those values hang on the gap, and on giving electrons and holes the same relaxation time. r²SCAN usually makes a gap too narrow. HSE06 gives these bands a gap of 1.04 eV.", "The bands have a gap of 0.70 eV, against a gap of 0.73 eV without spin–orbit coupling.", "Within 0.3 eV of their bottom, the conduction bands have minima at the zone-boundary point k = (0, 0, 0.5) (one valley), at a point near k = (0.17, −0.42, 0.42) (2 valleys, 0.02 eV higher), at a point near k = (0.17, 0.25, −0.42) (2 valleys, 0.02 eV higher), at the zone-boundary point k = (0, 0, 0.5) (one valley, 0.06 eV higher) and further off at other points. Here k is in the reciprocal axes of the conventional cell. Valleys with a barrier of under 15 meV between them count as one. Where two bands cross, the interpolation can make the crossing look like a valley.", "The sums count the calculated bands' states within 1.2 eV of the band edges, with BoltzTraP2's limit on the Fermi function's argument (fd._FD_XMAX) set to 60. For the second set, our script finds the mean squared velocity at each energy in bins of 0.005 meV, on up to eight randomly shifted k-meshes.", "BoltzTraP2 interpolated the bands from 1,468 k-points that symmetry leaves distinct, and misses further points near the edges by about 3 meV. The crystal's lattice planes lie up to 11.0 Å apart, so each k-point near a band edge was put on a line of 12 across the zone, at right angles to those planes. As a check, the sums were repeated with lines of half as many, and with a Fourier series that is smoother from one line to the next, each time with other random shifts. That changes the given tables of Seebeck coefficients and conductivities by 5% or less, with a coefficient's size taken as at least 86 μV/K and at most 500. Any that it changes by over 5%, or doesn't give, is null, as is an axis's coefficient wherever its conductivity is. So is any mass or power factor that rests on one, or itself changes by over 10%, or whose best doping isn't settled.", "The undoped values hang on the gap, and the coefficient above all on the assumption that electrons and holes have the same relaxation time. At 900 K the two sets disagree even in its sign, so the bands alone don't settle it. At 300 and 600 K they hold only for a perfect crystal, since a real one's defects can outnumber so few carriers.", "The remaining notes are on the crystal's structure and ground state.", "At its size, the gap in r²SCAN is typically 20 to 40% too narrow, by our tests, and can be under half the real one."]}, "run_times": {"this_property": ["r²SCAN+SOC single point with band energies, 5 runs (32 atoms, 48 k-points): from 2.0 min (bands at 38 k-points) to 4.6 min (bands at 133 k-points) on 16 vCPUs, summing to 19 min.", "r²SCAN+SOC single point with band energies, 6 runs (32 atoms, 48 k-points): from 6.5 min to 25 min (both of those: bands at 161 k-points) on 16 vCPUs (Intel Xeon), summing to 67 min.", "BoltzTraP2, band interpolation and Boltzmann transport, 3 runs (32 atoms, 32 bands): from 18 s (1,468 irreducible k-points) to 41 s (1,264 irreducible k-points) on 4 vCPUs (Intel Xeon), summing to 92 s.", "BoltzTraP2, band interpolation and search for valleys (32 atoms, 32 bands, 511 irreducible k-points): 4 s on 4 vCPUs (AMD EPYC).", "Together these used 23 vCPU-hours."]}}